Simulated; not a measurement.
{"formula": "NaCrPo2", "space_group": "P-3m1", "property": "relaxed structure and formation energy", "method": {"name": "r²SCAN+rVV10", "program": "our DFT code", "known_error": "On compounds with a large volume per atom in our tests, it missed measured formation enthalpies by 0.06 eV per atom and volumes by 1.7% on average."}, "notes": ["DFT took every step of the relaxation. No distortion of lower symmetry was looked for, except any that an order of spins or orbitals brings, so the crystal may be unstable against one.", "The values with spin–orbit coupling rest on a further run, with no atom moved and the spins started along c. All the others leave it out. In our tests on six compounds, our DFT code and VASP differed by 0.01 eV per atom on average in the coupling's effect on the formation energy.", "The hull is built from a list of measured and predicted phases of these elements, in the same method. Most of those were relaxed by a learned potential and then loosely by DFT, which in a few left the potential's cell as it was.", "In our tests the cohesive energies of 22 transition metals missed by 0.4 eV per atom on average, and a compound carries its elements' errors in proportion.", "Without spin–orbit coupling, which lowers free atoms of Tl, Pb, Bi and Po, the cohesive energy is too high.", "The density takes Po's mass number as 209.", "The states at the Fermi level are averaged over about 0.1 eV.", "Nearly all the compounds of Po from which the hull is built are copies of like elements' compounds, so a missing competing phase is likelier than usual.", "r²SCAN puts the magnetic metals Cr, Fe and Co too low in energy beside many of their compounds, so one that has been made can seem unstable, most of all where that element is among its competing phases. In our tests, the formation energies of CoSb, Co₂P, Zr₂Co, HfCo₂, FeGe, FeSi and Cr₃Si lay about 0.1 to 0.2 eV per atom above measured ones, but those of Pt's alloys with Cr or Fe (CrPt₃, FePt, FePt₃ and Fe₃Pt) lay about as far below.", "Polonium has no stable isotope, so this crystal is radioactive.", "r²SCAN+rVV10 can give a metal moments that are too large, or that the real one lacks, and can choose the wrong order."], "caution": "Some of these results are doubtful; see the notes after them.", "structure": {"cell": {"a": 4.19, "c": 7.459}, "sites": [["Na", "1a", 0, 0, 0], ["Cr", "1b", 0, 0, 0.5], ["Po", "2d", "1/3", "2/3", 0.2946]], "relaxed_in": "r²SCAN+rVV10", "before_relaxation": {"source": "a guess, made by putting other elements into another crystal's structure, with its cell estimated from like compounds, by learned potentials and a fit to DFT's volumes", "space_group": "P-3m1", "cell": {"a": 4.081, "c": 8.05}, "sites": [["Na", "1a", 0, 0, 0], ["Cr", "1b", 0, 0, 0.5], ["Po", "2d", "1/3", "2/3", 0.2981]]}}, "values": {"formation_energy_eV_per_atom": -0.496, "energy_above_hull_meV_per_atom": 0, "cohesive_energy_eV_per_atom": 2.94, "band_gap_eV": 0.0, "states_at_fermi_level_per_eV_per_atom": 0.12, "unenhanced_sommerfeld_coefficient_mJ_per_K2_per_mol_of_atoms": 0.29, "density_g_per_cm3": 7.22, "volume_Å3_per_atom": 28.35, "magnetic_order": "ferromagnetic", "kind_of_order_is_decided_in_this_method": false, "net_moment_μB_per_formula_unit": 3.0, "formation_energy_with_spin_orbit_eV_per_atom": -0.419, "band_gap_with_spin_orbit_eV": 0.0, "states_at_fermi_level_with_spin_orbit_per_eV_per_atom": 0.35, "dimensions_of_bonding": 3, "is_polar": false, "nearest_neighbours_Å": {"Cr–Po": 2.86, "Na–Po": 3.27}, "neighbours": {"Na": "6 Po at 3.27 Å", "Cr": "6 Po at 2.86 Å [octahedron, angles 86 to 94°]", "Po": "3 Cr at 2.86 Å and 3 Na at 3.27 Å"}, "shortest_distances_of_other_pairs_Å": {"Na–Cr": 3.73, "Po–Po": 3.9}, "lowest_mixture_of_other_formulas": [{"formula": "Cr2Po3", "space_group": "P-31c", "share_of_atoms": 0.625, "formation_energy_eV_per_atom": -0.189, "structure_is_by_analogy": true}, {"formula": "Na2Po", "space_group": "Fm-3m", "share_of_atoms": 0.375, "formation_energy_eV_per_atom": -0.943, "structure_is_by_analogy": true}], "energy_above_that_mixture_meV_per_atom": -24}, "notes_on_the_results": {"notes": ["The formation energy is relative to bcc Na, antiferromagnetic bcc Cr and simple cubic Po.", "Another structure of this formula, one built by analogy with a form of NaCrSe₂, in space group R-3m, lies 13 meV per atom above the crystal.", "The relaxed crystal is itself among the listed phases, one built by analogy with a form of NaCrTe₂.", "The magnetic order is undecided, since the lowest states are too close to rank with confidence.", "It has no gap, as the valence and conduction bands overlap, by at least 0.29 eV.", "With spin–orbit coupling it has no gap, as the valence and conduction bands, of both spins together, overlap by at least 1.03 eV. Without it there is none, as they overlap by at least 0.29 eV. The two overlaps come from different k-points, so a change in them needn't all be the coupling's."]}, "run_times": {"relaxation_and_ground_state": ["Our DFT code, r²SCAN+rVV10 single point, 11 runs (spin-polarised): from 9 s (4 atoms, 108 k-points) to 18 s (8 atoms, 225 k-points, light settings) on 4 vCPUs (AMD EPYC), summing to 2.4 min.", "Our DFT code, r²SCAN+rVV10 single point, 8 runs (spin-polarised): from 11 s (8 atoms, 288 k-points, light settings) to 39 s (8 atoms, 1,152 k-points) on 16 vCPUs, summing to 3.0 min.", "Our DFT code, r²SCAN+rVV10 relaxation, 4 runs (4 atoms, spin-polarised): from 21 s (375 k-points, 3 steps) to 2.3 min (2,304 k-points, 7 steps) on 16 vCPUs, summing to 4.3 min.", "Our DFT code, r²SCAN+rVV10 single point with band energies, 5 runs (4 atoms, 2,304 k-points, spin-polarised): from 20 s (bands at 7 k-points) to 50 s (bands at 778 k-points) on 16 vCPUs, summing to 2.8 min.", "Our DFT code, r²SCAN+rVV10 single point with density of states (4 atoms, 1,536 k-points, spin-polarised): 27 s on 16 vCPUs (Intel Xeon).", "Our DFT code, r²SCAN+rVV10+SOC single point with density of states (4 atoms, 1,536 k-points): 52 s on 16 vCPUs (AMD EPYC).", "Our DFT code, r²SCAN+rVV10+SOC single point with band energies (4 atoms, 1,536 k-points, bands at 15 k-points): 1.7 min on 16 vCPUs (Intel Xeon).", "Together these used 3.7 vCPU-hours."]}}